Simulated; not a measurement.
{"formula": "Y6In2O", "space_group": "Fm-3m", "property": "surface energy and work function", "of": {"face": "(1 1 0)", "terminations": ["4 Y, with Y2In2O at 1.72 Å beneath it as cut", "Y2In2O, with 4 Y at 1.71 Å beneath it as cut"]}, "method": {"name": "r²SCAN on a slab", "program": "dft", "known_error": "In our r²SCAN tests on four faces of Fe and Ni, work functions were 0.25 to 1.0 eV too low, and Fe's mean surface energy matched measurement; other magnets' are untested."}, "notes": ["The slab was started in the crystal's magnetic order, and no other was tried at the face.", "The surface stress is rough: in our test on one face of a metal, it went from 0.8 to 1.9 N/m with the mesh and the thickness.", "The slab's two sides differ, so its energy and stress are their means, and any pair of numbers is in the order of the terminations.", "The slab is bare and stoichiometric. A learned potential (PET-OMat) chose its cut and starting positions, from which r²SCAN relaxed it, with its middle held. A reconstruction may have been missed, and no other thickness was tried."], "caution": "The crystal's structure or ground state is in some doubt; see the notes after the results.", "values": {"mean_surface_energy_J_per_m2": 1.16, "work_function_eV": [3.03, 3.09], "mean_tensile_surface_stress_averaged_over_directions_N_per_m": 1.3, "outer_atoms_move_out_from_slab_middle_A": [{"Y": {"least": -0.03, "greatest": 0.1}}, {"Y": 0.2, "In": -0.29, "O": -0.17}]}, "structure": {"cell": {"a": 9.701}, "sites": [["Y", "24e", 0.2492, 0, 0], ["In", "8c", 0.25, 0.25, 0.25], ["O", "4a", 0, 0, 0]], "relaxed_in": "r²SCAN", "starting_structure": "a calculated one from the Alexandria database", "slab": {"atoms": 27, "thickness_A": 10.3, "surface_cell": {"a": 6.86, "b": 9.7, "gamma": 90.0}}}, "ground_state": {"method": "r²SCAN", "program": "dft", "energy_above_hull_meV_per_atom": 57, "magnetic_order": "ferromagnetic", "kind_of_order_is_decided_in_this_method": false}, "notes_on_the_results": {"notes": ["The cut breaks 18.0 Y–In (3.43 Å), 18.0 Y–Y (3.42 to 3.44 Å) and 3.0 Y–O (2.42 Å) bonds per nm², for the two new faces together.", "Another cut of this face gives 1.07 J/m².", "Another cut of this face gives 1.09 J/m².", "The remaining notes are on the crystal's structure and ground state.", "The magnetic order is undecided, since the lowest states are too close to rank with confidence. DFT often gives a metal weak moments that the real one lacks, so this one's may not be real."]}, "run_times": {"this_property": ["The learned potential PET-OMat, first guess at the structure, which DFT may not use (9 atoms): 8 s on 4 vCPUs (AMD EPYC).", "The learned potential PET-OMat, screening and relaxations of candidate slabs, 3 runs (at most 96 atoms): from 23 s (1 face) to 90 s (7 faces) on 16 vCPUs (AMD EPYC), summing to 2.6 min.", "r²SCAN relaxation in a fixed cell, 6 runs (spin-polarised, cell with vacuum): from 50 s (18 atoms, 36 k-points, 5 steps) to 4.5 min (27 atoms, 24 k-points, 6 steps) on 16 vCPUs (AMD EPYC), summing to 14 min.", "r²SCAN single point, 9 runs (spin-polarised): from 40 s (9 atoms, 896 k-points) to 3.1 min (36 atoms, 40 k-points, cell with vacuum) on 16 vCPUs (AMD EPYC), summing to 18 min.", "r²SCAN single point (9 atoms, 768 k-points, spin-polarised): 2.7 min on 4 vCPUs (AMD EPYC).", "Together these used 9.4 vCPU-hours.", "These runs were for 6 cuts of its faces together."]}}